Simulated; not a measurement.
{"formula": "YCuAs2", "space_group": "P4/nmm", "property": "surface energy and work function", "of": {"face": "(1 0 0)", "termination": "YCuAs2, with YCuAs2 at 1.94 Å beneath it as cut"}, "method": {"name": "r²SCAN on a slab", "program": "dft", "known_error": "In our r²SCAN tests, work functions were 0.2 eV too low on average and up to 0.7 (37 faces of 16 crystals), and five elements' mean surface energies within 21% of measurement; compounds' are untested."}, "notes": ["The surface stress is rough: in our test on one face of a metal, it went from 0.8 to 1.9 N/m with the mesh and the thickness.", "The slab is bare and stoichiometric. A learned potential (PET-OMat) chose its cut and starting positions, from which r²SCAN relaxed it. A reconstruction may have been missed, and no other thickness was tried."], "values": {"surface_energy_J_per_m2": 1.2, "work_function_eV": 3.96, "tensile_surface_stress_averaged_over_directions_N_per_m": 0.1, "outer_atoms_move_out_from_slab_middle_A": {"Y": -0.23, "Cu": -0.36, "As": {"least": 0.03, "greatest": 0.24}}}, "structure": {"origin_choice": 2, "cell": {"a": 3.884, "c": 9.925}, "sites": [["Y", "2c", 0.25, 0.25, 0.2643], ["Cu", "2a", 0.75, 0.25, 0], ["As", "2b", 0.75, 0.25, 0.5], ["As", "2c", 0.25, 0.25, 0.8429]], "relaxed_in": "r²SCAN", "starting_structure": "a measured one from the Crystallography Open Database", "slab": {"atoms": 24, "thickness_A": 11.7, "surface_cell": {"a": 3.88, "b": 9.92, "gamma": 90.0}}}, "ground_state": {"method": "r²SCAN", "program": "dft", "energy_above_hull_meV_per_atom": 0, "magnetic_order": "none"}, "notes_on_the_results": {"notes": ["The cut breaks 15.6 Y–As (2.95 to 3.04 Å), 5.2 As–As (2.75 Å), 5.2 Cu–As (2.49 Å), 5.2 Cu–Cu (2.75 Å) and 5.2 Y–Cu (3.26 Å) bonds per nm², for the two new faces together."]}, "run_times": {"this_property": ["The learned potential PET-OMat, first guess at the structure, which DFT may not use (8 atoms): 6 s on 4 vCPUs (AMD EPYC).", "The learned potential PET-OMat, screening and relaxations of candidate slabs, 3 runs (at most 112 atoms): from 20 s (1 face) to 2.7 min (12 faces) on 16 vCPUs (AMD EPYC), summing to 3.6 min.", "r²SCAN relaxation in a fixed cell, 3 runs (cell with vacuum): from 49 s (32 atoms, 50 k-points, 6 steps) to 94 s (32 atoms, 30 k-points, 7 steps) on 16 vCPUs (AMD EPYC), summing to 3.4 min.", "r²SCAN single point, 4 runs: from 21 s (16 atoms, 686 k-points) to 53 s (32 atoms, 98 k-points, cell with vacuum) on 16 vCPUs (AMD EPYC), summing to 2.7 min.", "r²SCAN single point, 2 runs (8 atoms): 38 s (1,428 k-points) and 57 s (1,540 k-points) on 4 vCPUs (AMD EPYC).", "Together these used 2.7 vCPU-hours.", "These runs were for 3 cuts of its faces together."]}}